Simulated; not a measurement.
{"formula": "MgAg6Ge", "space_group": "P4/mmm", "property": "plasma frequency and Fermi velocity", "method": {"name": "r²SCAN", "program": "The DFT code and BoltzTraP2 26.3.1", "known_error": "In our tests on 28 metals, its plasma frequencies missed the measured ones by 13% in the median and were mostly too high, most of all in the magnets Fe and FeSn, at 1.7 and 2.6 times the measured."}, "notes": ["BoltzTraP2 interpolated the bands from 935 irreducible k-points. The sums over the Fermi surface are at 300 K, without spin–orbit coupling. The plasma frequency is Drude's, unscreened. All electrons are taken to have one mean free path λ, which isn't calculated. Correlations that make electrons heavier are left out."], "values": {"plasma_frequency_eV": 6.8, "rms_fermi_velocity_1e5_m_per_s": 9.89, "resistivity_times_mean_free_path_1e-16_ohm_m2": 11.0, "lowest_plasma_frequency_eV": 6.59, "highest_plasma_frequency_eV": 7.2, "resistivity_times_mean_free_path_along_best_axis_1e-16_ohm_m2": 10.1, "resistivity_times_mean_free_path_along_worst_axis_1e-16_ohm_m2": 11.4}, "structure": {"cell": {"a": 5.772, "c": 4.179}, "sites": [["Mg", "1a", 0, 0, 0], ["Ag", "2f", 0, 0.5, 0], ["Ag", "4k", 0.2495, 0.2495, 0.5], ["Ge", "1c", 0.5, 0.5, 0]], "relaxed_in": "r²SCAN", "starting_structure": "a calculated one from the Alexandria database"}, "ground_state": {"method": "r²SCAN", "program": "dft", "energy_above_hull_meV_per_atom": 83, "magnetic_order": "none"}, "notes_on_the_results": {"notes": ["The plasma frequency is 6.59 eV in the ab plane and 7.20 along c, with a root mean square of 6.80. On their own k-mesh, these sums have 0.31 states per eV and atom at the Fermi level.", "The resistivity times λ is 11.4 × 10⁻¹⁶ Ω m² in the ab plane and 10.1 along c, with a harmonic mean of 11.0."]}, "run_times": {"this_property": ["r²SCAN single point with band energies, 2 runs (8 atoms, 300 k-points): 16 s (bands at 64 k-points) and 21 s (bands at 150 k-points) on 4 vCPUs (AMD EPYC).", "r²SCAN single point with band energies, 5 runs (8 atoms, 300 k-points): from 10 s (bands at 360 k-points) to 18 s (bands at 320 k-points) on 16 vCPUs (AMD EPYC), summing to 71 s.", "BoltzTraP2, band interpolation and Boltzmann transport, 4 runs (8 atoms, 4 bands): from 9 s (64 irreducible k-points) to 16 s (935 irreducible k-points) on 4 vCPUs (Intel Xeon), summing to 45 s.", "Together these used 24 vCPU-minutes."]}}